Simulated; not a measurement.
{"formula": "Ir8Cu", "space_group": "I4/mmm", "property": "Bader charges", "method": {"name": "r²SCAN, with Bader's analysis of the density", "program": "our DFT code", "known_error": "In our tests on over 100 crystals, our DFT code's and VASP's mean charges of an element differed by 0.01 e in the median, and by about 0.3 e at most, in perchlorates, where our DFT code's match a calculation with all the electrons."}, "notes": ["A Bader charge is not an oxidation state: in a salt it's usually smaller, and in an alloy it also counts how the atoms share the space.", "Our own script averages the atoms' charges, and gives any maximum of the density on a bond between two like atoms of a non-metal or metalloid to those atoms.", "Electrons between the atoms, as in an electride, count as an atom's unless the density has a maximum there.", "The values leave out spin–orbit coupling."], "structure": {"cell": {"a": 8.116, "c": 3.832}, "sites": [["Ir", "8h", 0.3305, 0.3305, 0], ["Ir", "8i", 0.3332, 0, 0], ["Cu", "2a", 0, 0, 0]], "relaxed_in": "r²SCAN", "starting_structure": "a calculated one from the Alexandria database"}, "values": {"mean_charges_e": {"Ir": -0.05, "Cu": 0.37}, "mean_basin_volumes_Å3": {"Ir": 14.5, "Cu": 9.9}}, "ground_state": {"method": "r²SCAN", "program": "our DFT code", "energy_above_hull_meV_per_atom": 78, "magnetic_order": "none"}, "run_times": {"this_property": ["Our DFT code, r²SCAN single point with Bader charges (9 atoms, 648 k-points): 55 s on 4 vCPUs (Intel Xeon)."]}}